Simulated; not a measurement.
{"material": "amorphous SiO₂/largely crystalline HfO₂ with an oxide layer of Mg, at 3.6×10¹⁴ cations/cm²", "family": "thinner and thicker dipole layers between amorphous silica and largely crystalline hafnia", "design": {"dopant": "Mg", "codopant": null, "share": 50, "cations": 4}, "added_cations_1e14_per_cm2": {"Mg": 3.63}, "method": "Learned potentials made this structure. NEP89 quenched the two films, and PET-MAD relaxed them, and then, with every mass set to 25 u, melted the middle of the stack at 5000 K, held it at 3200 K for 4.5 ps, cooled it to 1400 K in 9 ps and then to 100 K, and relaxed it. r²SCAN at 500 eV (PAW, Γ point, dipole correction) then relaxed it for up to 12 steps, towards 0.12 eV/Å. Atoms tagged 0 stayed where the potentials put them, and those tagged 2 moved as one body. The undoped stacks' and crystalline oxides' values were calculated beforehand in the DFT code, with the same PAW files. A threshold shift is the vacuum step of a blank, which is the same stack with a layer of HfO₂, less this stack's. The blank's layer has as many cations as this one. What HSE06 adds to the blank is taken from a blank with eight. No cell was tested for whether bonds still join the silica to the hafnia.", "check_against_measurements": "At this dose the method failed its check. With La, Al and Y, mean shifts from the blank were 0.165 V off, where predicting no shift gives 0.166, though the three came out in the measured order. From the stack with no layer, which wasn't the check's zero, they were 0.05 V off. The measured values were interpolated or scaled from other doses, and the other elements and quantities are unchecked at this one. Measured with Mg alone, in other stacks: −0.2 V (Ritzenthaler et al., ICICDT 2015) and −0.5 V (Sato et al., VLSI Symposium 2008), both at unknown doses.", "limits": "There is no silicon channel, gate metal or fixed charge, and the layer was put at the interface by hand. The potentials have no explicit long-range electrostatics. PET-MAD's energies favour large dipoles more than r²SCAN's do, so it probably exaggerates differences between layers. The slab's free faces can set its gap. The melt's height is fixed by an assumed volume for each oxide, which the added thickness mostly repeats.", "note": "This is one small glass. Its step scatters from glass to glass by 0.6 to 1.2 V, depending on the layer, so only the mean of many is a prediction. A state's shares are as the DFT code divides it among the atoms, and another division would give other shares.", "zero_of_the_shifts": "The blank only adds HfO₂ to HfO₂, which should shift nothing, yet its vacuum step lies 0.21 ± 0.05 V from that of the stack with no layer, for an unknown cause. So the zero of these shifts is unsure by about that much, and those from the blank were mostly more negative than the measured ones.", "threshold_shift_of_all_cells_V": {"mean": -0.235, "standard_error": 0.078, "cells": 127, "mean_from_the_stack_with_no_layer": -0.021}, "r2SCAN": {"vacuum_step_hafnia_less_silica_eV": -0.527, "slab_gap_eV": 4.078, "highest_filled_state_shares": {"O": 0.94, "Si": 0.0, "Hf": 0.06, "Mg": 0.0}, "lowest_empty_state_shares": {"O": 0.4, "Si": 0.0, "Hf": 0.6, "Mg": 0.0}, "threshold_shift_V": -0.723, "largest_force_left_eV_per_angstrom": 0.084, "dopants": {"Mg": {"effective_coordination_number": 4.06, "oxygen_bond_angstrom": 1.994, "share_of_its_oxygens_on_Si": 0.5, "share_of_its_oxygens_on_Hf": 0.67}}, "Si_O_Si_bridges": 44, "oxygens_on_one_Si": 8, "O_O_bonds": 0}, "structure_from_the_learned_potentials": {"cell_angstrom": [10.5, 10.5, 27.0], "elements": "O O Si O O O O O O Si Si Si Si O O Si O Si O O O Si Si O O Si O O Si O O O O Si O Si Si O O Si O O O O O O O O Si O O O Si O O O O Si Si Si Si O Si Si O O O O O Si O O Hf O O Hf O Hf Hf O O O Hf Hf O O Hf O Hf O Hf O O O Hf O Hf O O O O O Hf O O O O O O O O O O O O O O O O Hf O O Hf Hf O O O Hf O O Hf Hf O O O Hf O O Hf Hf O Hf Hf Hf Mg O O O Mg O Mg Mg", "tags": "11001001010010001110111011101010100111100110100101100101011000010011101021212121212121112222221211111221222211121111211111121122221122221221212211111111", "positions_angstrom": [[8.137, 4.717, 15.287], [4.244, 8.414, 9.797], [0.344, 5.976, 6.094], [9.718, 9.804, 5.282], [4.669, 1.612, 9.959], [4.152, 6.838, 7.781], [7.251, 0.693, 5.167], [9.446, 5.064, 10.926], [0.529, 8.757, 7.401], [7.29, 8.993, 13.279], [0.458, 9.596, 8.773], [3.5, 6.407, 6.354], [6.602, 4.243, 11.934], [6.832, 5.11, 6.644], [0.654, 3.058, 7.825], [5.507, 4.121, 6.512], [7.123, 10.063, 9.63], [8.274, 9.189, 10.396], [7.759, 5.522, 8.986], [6.113, 8.684, 7.786], [1.741, 2.354, 10.114], [4.948, 3.188, 9.553], [8.196, 6.013, 10.451], [4.323, 5.068, 5.897], [2.68, 7.687, 11.923], [2.96, 8.816, 10.758], [5.623, 4.42, 13.203], [5.189, 3.599, 8.02], [0.486, 2.118, 9.15], [5.562, 2.706, 5.64], [7.952, 3.346, 12.252], [8.28, 10.356, 7.37], [5.614, 8.701, 13.262], [6.818, 10.139, 8.053], [4.544, 0.043, 5.25], [2.595, 3.319, 11.079], [4.282, 1.102, 11.486], [5.096, 8.59, 16.032], [9.689, 9.577, 9.764], [5.759, 1.071, 5.804], [3.595, 9.379, 7.401], [3.118, 8.981, 14.564], [6.152, 3.586, 10.536], [9.48, 6.137, 7.023], [3.34, 2.286, 12.097], [8.721, 3.647, 7.374], [3.735, 7.748, 5.392], [1.692, 9.094, 9.757], [0.486, 8.895, 5.767], [9.741, 2.532, 10.187], [8.338, 7.584, 10.294], [1.92, 6.02, 6.571], [4.563, 8.34, 8.205], [1.663, 6.687, 16.114], [1.916, 9.595, 5.322], [3.692, 4.07, 10.112], [0.292, 7.362, 5.197], [4.726, 9.077, 14.54], [6.128, 0.981, 14.018], [8.717, 0.44, 5.898], [3.476, 9.358, 5.772], [0.119, 4.393, 5.615], [10.071, 3.192, 6.609], [9.459, 3.516, 11.496], [9.642, 1.796, 5.897], [0.574, 0.648, 8.397], [7.017, 5.761, 11.532], [3.463, 10.215, 11.459], [7.326, 10.395, 14.14], [8.234, 5.179, 7.511], [7.95, 9.547, 11.91], [5.866, 0.78, 7.4], [6.659, 5.924, 20.307], [6.612, 5.9, 18.236], [4.91, 7.038, 20.016], [6.099, 4.256, 15.238], [6.657, 4.551, 21.779], [4.984, 2.7, 17.97], [1.411, 3.26, 21.407], [8.338, 10.19, 16.844], [3.161, 4.551, 21.778], [0.33, 8.964, 14.756], [8.41, 8.511, 21.402], [3.373, 10.231, 16.573], [1.412, 9.766, 19.82], [2.718, 3.466, 17.742], [8.366, 1.783, 17.449], [6.908, 3.505, 17.19], [3.158, 5.924, 20.304], [3.159, 9.801, 21.779], [10.16, 0.678, 20.303], [10.16, 4.554, 21.779], [3.16, 2.11, 21.833], [6.66, 7.36, 21.832], [1.335, 7.448, 17.893], [1.411, 4.515, 19.823], [1.585, 7.472, 14.198], [10.185, 1.064, 18.127], [1.376, 3.791, 15.561], [2.87, 5.723, 14.168], [6.431, 8.484, 18.253], [8.408, 4.516, 19.824], [8.41, 3.26, 21.406], [10.464, 8.837, 17.572], [10.16, 2.112, 21.831], [3.159, 7.36, 21.829], [4.91, 1.789, 20.016], [10.16, 7.363, 21.831], [4.52, 3.285, 16.054], [1.995, 4.535, 11.897], [10.222, 6.098, 18.252], [8.408, 9.765, 19.819], [10.278, 3.22, 12.854], [9.497, 1.669, 15.645], [7.951, 7.716, 13.824], [4.861, 0.277, 14.866], [8.409, 7.04, 20.015], [1.634, 0.741, 16.301], [6.52, 1.29, 18.222], [10.294, 10.277, 16.102], [3.231, 6.132, 18.105], [9.642, 3.49, 17.54], [8.404, 5.138, 17.491], [6.659, 0.675, 20.306], [4.992, 5.808, 16.057], [3.803, 1.026, 17.945], [10.159, 9.804, 21.772], [1.411, 8.51, 21.403], [4.909, 9.762, 19.822], [1.411, 1.792, 20.016], [8.306, 8.528, 17.926], [1.002, 2.637, 17.159], [4.911, 4.513, 19.821], [6.66, 2.11, 21.832], [6.66, 9.801, 21.778], [4.91, 8.508, 21.405], [2.999, 8.691, 17.672], [8.409, 1.791, 20.015], [3.159, 0.675, 20.307], [2.997, 4.962, 16.229], [1.409, 7.04, 20.014], [5.06, 7.224, 17.607], [10.159, 5.926, 20.307], [4.911, 3.259, 21.405], [1.094, 4.48, 13.666], [5.576, 1.083, 12.485], [6.762, 2.331, 14.614], [8.454, 7.0, 16.628], [8.791, 2.894, 14.244], [0.144, 6.212, 13.82], [3.4, 5.858, 12.291], [8.972, 6.522, 14.753]]}, "structure_after_r2SCAN": {"cell_angstrom": [10.5, 10.5, 27.0], "elements": "O O Si O O O O O O Si Si Si Si O O Si O Si O O O Si Si O O Si O O Si O O O O Si O Si Si O O Si O O O O O O O O Si O O O Si O O O O Si Si Si Si O Si Si O O O O O Si O O Hf O O Hf O Hf Hf O O O Hf Hf O O Hf O Hf O Hf O O O Hf O Hf O O O O O Hf O O O O O O O O O O O O O O O O Hf O O Hf Hf O O O Hf O O Hf Hf O O O Hf O O Hf Hf O Hf Hf Hf Mg O O O Mg O Mg Mg", "tags": "11001001010010001110111011101010100111100110100101100101011000010011101021212121212121112222221211111221222211121111211111121122221122221221212211111111", "positions_angstrom": [[8.211, 4.85, 15.052], [4.262, 8.429, 9.789], [0.344, 5.976, 6.094], [9.718, 9.804, 5.282], [4.665, 1.633, 9.904], [4.152, 6.838, 7.781], [7.251, 0.693, 5.167], [9.507, 5.123, 10.812], [0.529, 8.757, 7.401], [7.239, 9.058, 13.178], [0.458, 9.596, 8.773], [3.5, 6.407, 6.354], [6.645, 4.28, 11.816], [6.832, 5.11, 6.644], [0.654, 3.058, 7.825], [5.507, 4.121, 6.512], [7.12, 10.086, 9.627], [8.293, 9.234, 10.38], [7.745, 5.573, 8.956], [6.113, 8.684, 7.786], [1.812, 2.372, 10.047], [4.986, 3.197, 9.54], [8.239, 6.069, 10.397], [4.323, 5.068, 5.897], [2.687, 7.728, 11.869], [2.98, 8.864, 10.725], [5.597, 4.462, 13.019], [5.189, 3.599, 8.02], [0.523, 2.115, 9.138], [5.562, 2.706, 5.64], [8.014, 3.428, 12.16], [8.28, 10.356, 7.37], [5.567, 8.859, 13.013], [6.818, 10.139, 8.053], [4.544, 0.043, 5.25], [2.625, 3.346, 11.04], [4.303, 1.144, 11.436], [5.115, 8.722, 15.756], [9.705, 9.621, 9.76], [5.759, 1.071, 5.804], [3.595, 9.379, 7.401], [3.09, 9.154, 14.342], [6.258, 3.576, 10.428], [9.48, 6.137, 7.023], [3.354, 2.312, 12.067], [8.721, 3.647, 7.374], [3.735, 7.748, 5.392], [1.703, 9.108, 9.738], [0.486, 8.895, 5.767], [9.788, 2.551, 10.156], [8.364, 7.636, 10.24], [1.92, 6.02, 6.571], [4.563, 8.34, 8.205], [1.731, 6.866, 15.863], [1.916, 9.595, 5.322], [3.777, 4.11, 10.141], [0.292, 7.362, 5.197], [4.689, 9.233, 14.3], [6.166, 1.091, 13.895], [8.717, 0.44, 5.898], [3.476, 9.358, 5.772], [0.119, 4.393, 5.615], [10.071, 3.192, 6.609], [9.52, 3.589, 11.416], [9.642, 1.796, 5.897], [0.574, 0.648, 8.397], [7.059, 5.802, 11.457], [3.477, 10.262, 11.414], [7.283, 10.433, 14.076], [8.234, 5.179, 7.511], [8.051, 9.618, 11.893], [5.866, 0.78, 7.4], [6.731, 6.12, 20.025], [6.696, 6.095, 17.966], [4.982, 7.234, 19.734], [6.157, 4.417, 15.046], [6.73, 4.747, 21.497], [5.027, 2.889, 17.729], [1.484, 3.457, 21.125], [8.427, 10.353, 16.62], [3.233, 4.748, 21.496], [0.336, 9.107, 14.464], [8.482, 8.707, 21.121], [3.398, 10.423, 16.345], [1.485, 9.962, 19.539], [2.883, 3.623, 17.58], [8.425, 1.937, 17.202], [6.952, 3.688, 16.962], [3.231, 6.12, 20.023], [3.231, 9.997, 21.497], [10.232, 0.874, 20.021], [10.232, 4.75, 21.498], [3.232, 2.307, 21.552], [6.732, 7.557, 21.55], [1.412, 7.639, 17.625], [1.483, 4.711, 19.542], [1.612, 7.616, 13.94], [10.258, 1.23, 17.886], [1.427, 3.946, 15.467], [2.909, 5.796, 13.993], [6.515, 8.67, 17.956], [8.48, 4.712, 19.542], [8.482, 3.456, 21.125], [10.554, 9.019, 17.278], [10.232, 2.309, 21.549], [3.231, 7.556, 21.548], [4.982, 1.985, 19.735], [10.232, 7.56, 21.549], [4.573, 3.441, 15.804], [1.992, 4.585, 11.781], [10.3, 6.286, 17.985], [8.48, 9.961, 19.537], [10.344, 3.319, 12.764], [9.516, 1.805, 15.401], [7.776, 7.711, 13.69], [4.827, 0.438, 14.662], [8.481, 7.236, 19.734], [1.674, 0.928, 16.086], [6.574, 1.451, 17.948], [10.354, 10.452, 15.816], [3.292, 6.311, 17.848], [9.712, 3.638, 17.313], [8.486, 5.301, 17.245], [6.732, 0.871, 20.025], [5.061, 5.965, 15.824], [3.836, 1.19, 17.723], [10.231, 10.0, 21.491], [1.483, 8.707, 21.121], [4.982, 9.958, 19.54], [1.483, 1.988, 19.734], [8.395, 8.685, 17.676], [1.109, 2.79, 17.071], [4.983, 4.709, 19.54], [6.733, 2.307, 21.551], [6.732, 9.998, 21.496], [4.982, 8.704, 21.124], [3.082, 8.865, 17.437], [8.482, 1.988, 19.734], [3.232, 0.871, 20.026], [3.067, 5.131, 16.026], [1.482, 7.237, 19.733], [5.132, 7.418, 17.347], [10.231, 6.122, 20.026], [4.983, 3.456, 21.123], [1.137, 4.601, 13.569], [5.656, 1.171, 12.342], [6.812, 2.436, 14.47], [8.548, 7.154, 16.38], [8.834, 3.065, 14.1], [0.182, 6.339, 13.585], [3.462, 5.856, 12.151], [9.023, 6.661, 14.518]]}, "run_times": ["melt and quench of 2 cells with the learned potential PET-MAD, 64 runs (152 atoms): 2,771 to 5,399 s each on 4 vCPUs (AMD EPYC, Intel Xeon).", "r²SCAN relaxation, 128 runs (152 atoms): 72 to 537 s each on 16 vCPUs (AMD EPYC, Intel Xeon).", "HSE06 single point, 4 runs (152 atoms): 340 to 747 s each on 16 vCPUs (AMD EPYC, Intel Xeon)."]}